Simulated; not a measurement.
{"formula": "Al2SiO5", "space_group": "Pnnm", "property": "band gap", "method": {"name": "HSE06, without phonons or spin–orbit coupling, but for the values that name the coupling", "program": "dft"}, "structure": {"cell": {"a": 7.791, "b": 7.897, "c": 5.558}, "sites": [["Al", "4e", 0, 0, 0.2418], ["Al", "4g", 0.1297, 0.3612, 0], ["Si", "4g", 0.2462, 0.7484, 0], ["O", "4g", 0.0773, 0.1371, 0], ["O", "4g", 0.1029, 0.5999, 0], ["O", "4g", 0.4247, 0.6376, 0], ["O", "8h", 0.2298, 0.8666, 0.2396]], "relaxed_in": "r²SCAN", "starting_structure": "a measured one from the Crystallography Open Database"}, "values": {"band_gap_eV": 6.83, "gap_type": "direct", "valence_top_at": "Γ", "conduction_bottom_at": "Γ", "least_direct_gap_eV": 6.83, "band_gap_with_spin_orbit_eV": 6.83}, "measured": ["Measured: band gap 9.2 eV (andalusite, 300 K, normal-incidence specular reflectance)."], "ground_state": {"method": "r²SCAN", "program": "dft", "energy_above_hull_meV_per_atom": 0, "band_gap_eV": 5.67, "magnetic_order": "none"}, "notes_on_the_results": {"notes": ["Spin–orbit coupling doesn't change the gap in r²SCAN on this structure, and so is taken not to change HSE06's."], "on_the_method": {"known_error": "In our tests on 19 crystals other than halides to which it gave over 6 eV, HSE06 missed the measured gap, mostly an edge of absorption, by 0.65 eV on average, and was usually too narrow."}}, "run_times": {"this_property": ["HSE06 single point (32 atoms, 16 k-points): 43 s on 16 vCPUs (AMD EPYC).", "r²SCAN+SOC single point with band energies (32 atoms, 24 k-points, with a search for the band edges): 6.0 min on 16 vCPUs (AMD EPYC).", "Together these used 1.8 vCPU-hours.", "Of these, the runs added for a study of the band edges with spin–orbit coupling used 95 vCPU-minutes."]}}